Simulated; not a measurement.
{"material": "amorphous Ge₆₃Nb₂₉Ti₈ oxide", "family": "optical oxide films and glasses", "design": {"base": "Ge", "second": "Nb", "second_percent": 29, "third": "Ti", "third_percent": 8, "fourth": null, "fourth_percent": 0}, "nominal_atomic_percent": {"Ge": 20.03, "Nb": 9.22, "O": 68.2, "Ti": 2.54}, "method": "One cell of this glass, which learned potentials quenched from the melt and DFT then relaxed. One cell's values scatter about the glass's. Springs kept the hot anions from pairing. So fast a quench leaves more disorder than a real glass has, and the composition may really crystallise or unmix. VASP then calculated the cells in r²SCAN+rVV10 at one k-point, without spin. A cell counts as relaxed if no force is over 0.15 eV/Å. A learned potential proposes how the ions follow a strain or a field, and directions in which it slides are pinned. That can leave one cell's modulus a fifth too high. The moduli are Voigt's averages, an upper bound. Neighbours are counted within 1.32 times the cation's usual distance to its three nearest anions, and their means are over the cations. The mean bond length averages each kind of bond's median. The formation energy is from the elements' crystals and molecules, whose runs had their own cutoff and k-meshes, with no correction. The electrons' responses are plain r²SCAN's. The spectrum is of independent electrons on a finer mesh, with the empty bands raised by HSE06's shift. Tauc's line is fitted where α is 30,000 to 200,000 per cm, and no gap is given where it ends well below the cells' lowest transitions. The index is at 633 nm, from ε∞ in a finite field, with that spectrum's dispersion.", "check_against_measurements": {"summary": "Against measurements on dense films and bulk glasses of oxides and oxynitrides, this method's mean error, and its root-mean-square error in a change, were: density 1% low and 5% (45 cases); Young's modulus 18% low and 21% (29 cases); index 1% high and 3% (34 cases); dielectric constant κ 3% low and 37% (76 cases); Tauc gap 13% low and 23% (31 cases, and 1 with no value). Over amorphous materials of all sorts, they were 1% high and 2% for 50 bond lengths, and 1% high and 13% for 53 coordination numbers. No formation energy or thermal conductivity was compared.", "properties": {"density": {"bar": "met", "least_change_taken_as_resolved": "12%"}, "Young's modulus": {"bar": "missed, with an error in a change of 21% (23% among films), against a bar of 11% and 64% for predicting no change", "least_change_taken_as_resolved": "26%"}, "refractive index": {"bar": "missed, with an error in a change of 4.1% among films, against a bar of 3.5% and 19% for predicting no change", "least_change_taken_as_resolved": "7%"}, "dielectric constant κ": {"bar": "missed, with an error in a change of 37% (45% among films), against a bar of 15% and 90% for predicting no change", "least_change_taken_as_resolved": "57%"}, "Tauc gap": {"bar": "missed, with an error in a change of 23%, against a bar of 9% and 39% for predicting no change", "least_change_taken_as_resolved": "26%"}, "mean bond length": {"bar": "missed, with an error in a change of 2.7% among films, against a bar of 2% and 22% for predicting no change", "least_change_taken_as_resolved": "4%"}, "mean coordination number": {"bar": "missed, with an error in a change of 13% (15% among films), against a bar of 10% and 69% for predicting no change", "least_change_taken_as_resolved": "17%"}}}, "atoms_in_the_cell": {"Ge": 20, "Nb": 8, "O": 66, "Ti": 3}, "density_g_per_cm3": 3.744, "youngs_modulus_gpa": 49.832, "mean_coordination": 4.452, "mean_bond_length_angstrom": 1.809, "formation_energy_ev_per_atom": -2.157, "static_dielectric_constant": 8.384, "refractive_index": 1.802, "tauc_gap_ev": 4.902, "bulk_modulus_gpa": 36.152, "shear_modulus_gpa": 19.615, "electronic_dielectric_constant": 3.143, "hse06_gap_between_levels_at_gamma_ev": 4.41, "failures": [], "structure_from_the_learned_potential": {"cubic_cell_side_angstrom": 11.515, "positions_angstrom": {"Ge": [[10.446, 6.023, 4.018], [9.662, 10.009, 0.789], [10.658, 0.115, 7.021], [5.181, 4.854, 4.741], [9.587, 4.321, 1.495], [6.358, 1.701, 11.05], [7.757, 11.045, 3.272], [8.473, 3.311, 9.501], [1.691, 9.875, 3.036], [3.996, 6.255, 2.04], [2.865, 10.647, 9.641], [4.588, 10.891, 3.828], [0.303, 0.625, 4.36], [11.459, 0.074, 10.013], [7.639, 10.854, 7.328], [9.963, 3.044, 6.908], [1.584, 7.753, 9.064], [4.94, 7.678, 9.065], [5.125, 0.916, 8.19], [11.126, 3.181, 10.724]], "Nb": [[1.212, 4.398, 8.135], [0.372, 7.999, 5.906], [0.167, 7.172, 1.154], [3.272, 2.187, 5.547], [6.558, 5.316, 7.389], [4.291, 7.888, 5.758], [2.983, 8.302, 0.325], [7.981, 8.127, 5.282]], "O": [[3.435, 7.583, 10.025], [6.048, 10.804, 2.887], [10.963, 4.385, 7.509], [6.268, 7.877, 4.799], [1.934, 6.061, 8.545], [6.126, 3.972, 6.146], [0.143, 6.795, 2.952], [4.42, 7.933, 1.415], [11.201, 1.79, 6.885], [0.562, 11.203, 2.918], [10.173, 4.501, 3.214], [11.024, 10.691, 11.428], [11.479, 6.181, 5.439], [4.163, 6.218, 3.774], [7.687, 10.955, 9.073], [1.69, 1.63, 4.753], [10.529, 1.663, 3.938], [8.931, 6.835, 4.147], [2.39, 6.433, 1.21], [3.248, 10.623, 2.734], [8.379, 9.438, 11.297], [8.998, 0.088, 6.539], [1.098, 3.616, 9.875], [0.334, 7.913, 7.813], [8.908, 11.105, 1.921], [4.741, 8.435, 7.499], [4.426, 11.052, 9.016], [3.255, 10.047, 11.247], [1.086, 7.768, 10.805], [1.676, 0.383, 9.882], [10.658, 5.749, 0.726], [7.838, 1.073, 4.075], [8.429, 3.017, 2.229], [5.854, 2.66, 0.877], [4.345, 0.932, 4.619], [7.725, 6.498, 6.679], [7.405, 4.486, 8.854], [4.277, 9.637, 4.997], [8.051, 5.05, 0.95], [6.349, 4.426, 3.502], [8.272, 9.694, 4.217], [9.088, 3.489, 5.502], [1.56, 8.872, 1.588], [3.829, 3.695, 4.663], [2.561, 7.512, 6.039], [5.116, 5.228, 1.239], [6.237, 0.339, 6.975], [4.984, 6.051, 6.09], [9.858, 4.206, 10.082], [2.166, 9.397, 8.66], [5.956, 8.644, 10.062], [7.591, 9.199, 6.88], [8.852, 2.387, 8.073], [8.007, 2.238, 10.772], [1.263, 8.932, 4.407], [10.377, 8.502, 1.319], [10.859, 3.172, 0.913], [3.85, 1.628, 7.259], [2.202, 3.531, 6.924], [5.605, 2.02, 9.458], [10.72, 1.622, 10.061], [10.922, 10.812, 8.534], [5.365, 6.061, 8.724], [0.116, 11.002, 5.708], [6.252, 11.51, 11.403], [10.202, 8.537, 5.758]], "Ti": [[8.952, 2.501, 3.909], [6.951, 10.11, 10.466], [6.588, 4.171, 1.694]]}}, "structure_relaxed_by_dft": {"cubic_cell_side_angstrom": 11.462, "positions_angstrom": {"Ge": [[10.412, 5.958, 4.018], [9.648, 9.973, 0.805], [10.625, 0.106, 6.992], [5.187, 4.814, 4.737], [9.554, 4.266, 1.473], [6.303, 1.7, 11.003], [7.72, 10.997, 3.271], [8.438, 3.259, 9.479], [1.667, 9.842, 3.009], [3.958, 6.267, 2.066], [2.871, 10.64, 9.571], [4.555, 10.847, 3.783], [0.28, 0.631, 4.331], [11.413, 0.069, 9.964], [7.613, 10.804, 7.282], [9.903, 3.036, 6.882], [1.6, 7.724, 9.012], [4.937, 7.671, 9.004], [5.12, 0.919, 8.111], [11.109, 3.149, 10.67]], "Nb": [[1.214, 4.378, 8.073], [0.392, 7.935, 5.875], [0.181, 7.118, 1.153], [3.246, 2.198, 5.501], [6.53, 5.263, 7.381], [4.265, 7.828, 5.7], [2.962, 8.307, 0.308], [7.958, 8.062, 5.279]], "O": [[3.408, 7.577, 9.946], [6.02, 10.736, 2.85], [10.89, 4.372, 7.522], [6.244, 7.82, 4.785], [1.944, 6.025, 8.494], [6.089, 3.903, 6.139], [0.153, 6.755, 2.961], [4.374, 7.942, 1.44], [11.16, 1.792, 6.866], [0.506, 11.147, 2.883], [10.124, 4.44, 3.202], [11.028, 10.651, 11.407], [11.454, 6.099, 5.438], [4.151, 6.235, 3.804], [7.598, 10.967, 9.027], [1.667, 1.647, 4.696], [10.424, 1.658, 3.956], [8.884, 6.76, 4.14], [2.367, 6.402, 1.216], [3.212, 10.608, 2.682], [8.367, 9.448, 11.226], [8.973, 0.081, 6.475], [1.126, 3.589, 9.812], [0.325, 7.872, 7.78], [8.895, 11.069, 1.944], [4.751, 8.414, 7.433], [4.455, 10.991, 8.964], [3.241, 10.048, 11.196], [1.091, 7.733, 10.762], [1.675, 0.429, 9.805], [10.609, 5.695, 0.737], [7.744, 1.086, 4.077], [8.377, 2.976, 2.195], [5.778, 2.692, 0.855], [4.321, 0.923, 4.598], [7.698, 6.445, 6.672], [7.356, 4.442, 8.861], [4.226, 9.566, 4.924], [8.012, 5.014, 0.923], [6.382, 4.419, 3.506], [8.23, 9.648, 4.225], [9.029, 3.526, 5.483], [1.526, 8.841, 1.564], [3.822, 3.679, 4.571], [2.539, 7.464, 6.055], [5.092, 5.25, 1.263], [6.213, 0.333, 6.874], [4.971, 6.001, 6.095], [9.813, 4.173, 10.068], [2.145, 9.392, 8.603], [5.917, 8.618, 10.054], [7.596, 9.129, 6.894], [8.778, 2.351, 8.026], [7.975, 2.184, 10.756], [1.287, 8.884, 4.383], [10.327, 8.448, 1.327], [10.853, 3.122, 0.92], [3.799, 1.602, 7.218], [2.204, 3.532, 6.833], [5.584, 2.027, 9.393], [10.651, 1.611, 9.983], [10.852, 10.731, 8.503], [5.359, 6.042, 8.71], [0.159, 10.949, 5.688], [6.187, 0.002, 11.39], [10.162, 8.459, 5.702]], "Ti": [[8.854, 2.514, 3.903], [6.908, 10.094, 10.431], [6.55, 4.177, 1.679]]}}, "run_times": ["melt and quench on the learned potential PET-MAD-S 1.6 (with VASP's single points, to correct its pressure), 6 runs (97 to 104 atoms): 5,873 to 10,178 s each on 4 vCPUs (AMD EPYC).", "r²SCAN+rVV10 relaxation in VASP, 6 runs (97 to 104 atoms): 486 to 2,665 s each on 16 vCPUs (AMD EPYC, Intel Xeon).", "r²SCAN response to a field in VASP, 4 runs (97 to 101 atoms): 1,785 to 3,985 s each on 16 vCPUs (AMD EPYC, Intel Xeon).", "r²SCAN+rVV10 force constants in VASP, 4 runs (97 to 101 atoms): 1,214 to 1,612 s each on 16 vCPUs (AMD EPYC, Intel Xeon).", "r²SCAN+rVV10 elastic constants in VASP, 6 runs (97 to 104 atoms): 1,967 to 3,365 s each on 16 vCPUs (AMD EPYC, Intel Xeon).", "HSE06 levels in VASP, 4 runs (97 to 101 atoms): 281 to 357 s each on 16 vCPUs (AMD EPYC, Intel Xeon).", "r²SCAN optical spectrum in VASP, 4 runs (97 to 101 atoms): 788 to 1,480 s each on 16 vCPUs (AMD EPYC).", "r²SCAN response to a field in VASP (again, by damped steps, as the Born charges had missed their sum rule), 3 runs (97 to 101 atoms): 3,326 to 5,473 s each on 16 vCPUs (AMD EPYC, Intel Xeon)."]}